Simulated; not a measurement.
{"formula": "Bi2CrO6", "space_group": "Aea2", "property": "lattice thermal conductivity", "of": {"temperature_K": 300}, "method": {"name": "the phonons' Boltzmann equation with three-phonon, four-phonon and isotope scattering, and wave-like tunnelling between branches, on forces from r²SCAN", "program": "The DFT code, phono3py 4.13 and FourPhonon 1.3, with our own scripts for the force constants", "known_error": "In our tests near 300 K, some in PBEsol, crystals that were too anharmonic for this method or had imaginary modes came out at 0.3 to 4 times the measured value."}, "notes": ["The crystal is taken as perfectly ordered, and any mixing of its elements on one kind of site, as in a solid solution, would usually lower the conductivity, and greatly if their masses differ widely.", "An element's sites are numbered in the order in which the structure lists them.", "Wavevectors q are in the reciprocal axes of the conventional cell. After ≡ comes the shortest equivalent one.", "The vibrations are calculated without spin–orbit coupling, which can shift them with such heavy atoms.", "The remaining notes are on the crystal's structure and ground state.", "The gap in r²SCAN is typically 20 to 30% too narrow, by our tests."], "caution": "Some of these results are doubtful; see the notes after them.", "structure": {"cell": {"a": 5.766, "b": 15.079, "c": 5.73}, "sites": [["Bi", "8b", 0.0161, 0.1693, 0], ["Cr", "4a", 0, 0, 0.5092], ["O", "8b", 0.1426, 0.0769, 0.6622], ["O", "8b", 0.1708, 0.4399, 0.8475], ["O", "8b", 0.2296, 0.248, 0.2776]], "relaxed_in": "r²SCAN", "starting_structure": "a guess, made by putting other elements into another crystal's structure, and relaxing or resizing it with learned potentials"}, "values": {"conductivity_W_per_m_K": null}, "ground_state": {"method": "r²SCAN", "program": "dft", "energy_above_hull_meV_per_atom": 24, "magnetic_order": "none"}, "notes_on_the_results": {"notes": ["The conductivity isn't settled, since at 300 K the calculated widths of its phonons are on average 17.3% of their frequencies, counting none as over 100%, and we trust this perturbation theory only up to 8%. Without four-phonon scattering, whose calculated rates are unsure once they are so high, the mean width would be 10.4%. The fitted force constants give no imaginary phonon.", "The solution itself came to 0.94 W/(m K), as a mean over directions. That and the figures below may be far off, and count as no values. In our tests, crystals that were too anharmonic mostly came out at 0.4 to 0.9 times their measured conductivities, but CuI at 4 times. The force constants were fitted to the forces in 78 randomly displaced supercells, with Born charges found by perturbation theory with r²SCAN.", "By direction, the solution came to 1.05 W/(m K) along a, 0.73 along b and 1.05 along c.", "The heat capacity is 2.37 MJ/(m³ K). In displacements as large as classical thermal motion's, the cubic forces are 14% of the harmonic ones. The strongest bonds set that figure, which says little of a loosely held atom. Over all the modes, most of which carry little heat, the phonons' widths are on average 17.3% of their frequencies, and would be 10.4% without four-phonon scattering. Four-phonon collisions make 29% of the scattering of those that carry the heat.", "Half of the heat is carried by phonons below 211 cm⁻¹, and nine tenths below 449, in a spectrum that reaches 987 and whose widest gap runs from 516 to 789. Half is carried by free paths of over 0.46 nm, in modes that hold 10% of the heat capacity. Half is carried by phonons that are faster than 1.7 km/s, and half by those that live longer than 0.25 ps. These medians follow whichever modes still carry the heat, so more scattering can raise them.", "By frequency, in steps of 100 cm⁻¹ from zero, the shares of the heat are 32, 15, 24, 10, 13, 0, 0, 0 and 3%, with 2% above 900. By branch, counted from the lowest at each wavevector, the first 6 carry 7, 9, 3, 1, 2 and 2%, and the other 48 together 77%.", "These are the 8 modes with the largest shares of the heat on this mesh of 378 wavevectors, each with its number of equivalent wavevectors, its frequency, speed and lifetime, and their joint share: branch 2 at q = (0, 1/3, 1/9), ×4, 22 cm⁻¹, 2.0 km/s, 2.9 ps, 1.1%; branch 2 at q = (0, 1/3, 0), ×2, 16 cm⁻¹, 1.9 km/s, 4.3 ps, 1.0%; branch 1 at q = (0, 1/3, 0), ×2, 15 cm⁻¹, 1.8 km/s, 4.8 ps, 0.9%; branch 2 at q = (1/7, 0, 0), ×2, 19 cm⁻¹, 2.2 km/s, 2.8 ps, 0.9%; branch 1 at q = (1/7, 1/3, 0), ×4, 22 cm⁻¹, 1.7 km/s, 2.8 ps, 0.9%; branch 2 at q = (1/7, 1/3, 1/9), ×8, 28 cm⁻¹, 1.8 km/s, 1.4 ps, 0.8%; branch 2 at q = (1/7, 1/3, 0), ×4, 23 cm⁻¹, 2.0 km/s, 1.6 ps, 0.7%; branch 3 at q = (0, 0, 1/9), ×2, 29 cm⁻¹, 3.8 km/s, 0.81 ps, 0.6%. The modes nearest Γ also stand for the longer waves that the mesh misses, so their shares, and those of the lowest frequencies, depend on the mesh. The four-phonon rates are sampled at random, so the lifetime and share of a mode that is scattered mostly that way can be far off.", "It would be 17% higher without four-phonon scattering, the same with one isotope of each element, and the same by relaxation times, which treat every collision as resisting the flow. Tunnelling between modes gives 71% of it, or 0.67 W/(m K), which is left out of the shares of the heat above. In grains of 100 nm, whose walls scatter every phonon, it is 0.94 W/(m K), or 100% as much. That includes 0.67 W/(m K) of tunnelling, which was calculated again with the walls' scattering added to the modes' widths. Of the heat in those grains, tunnelling aside, half is carried below 212 cm⁻¹ and nine tenths below 449, and the lowest three branches carry 18%. With tunnelling, the conductivity within such a grain is 1.04 W/(m K) along a, 0.73 along b and 1.05 along c. Tunnelling isn't calculated again for the mean values without four-phonon scattering and with one isotope of each element, but is held at 0.67 W/(m K).", "By the fitted force constants, the lowest optical mode at Γ is 39 cm⁻¹, with 72% of its kinetic energy on Bi and 28% on O (13% on O3); and the lowest mode of the waves that double the cell, at the zone-boundary point q = (0, 0, 1) ≡ (0, 1, 0), is 33 cm⁻¹, moving the atoms mostly along c, with 96% of its kinetic energy on Bi. Under 40 cm⁻¹ the fit can be off by tens of cm⁻¹, and can hide a weak instability. A mode can be low because its atoms are heavy, so these shares needn't show which atom is held most loosely.", "At 300 K its phonons are strongly damped. Heat then also shifts their frequencies, which is left out, and can change the value by a third or more. The widths and the four-phonon share may be too high, and the conductivity too low, since the crystal has stiff bonds, with phonons up to 987 cm⁻¹, and where such bonds swing, as in a molecular ion, this method can overstate four-phonon scattering.", "A separate calculation of its harmonic spectrum, by frozen waves, found no imaginary mode at its own wavevectors."]}, "run_times": {"this_property": ["Drawing of randomly displaced supercells: 2 s on 4 vCPUs (AMD EPYC).", "r²SCAN single point, 80 runs: from 6 s (72 atoms, 4 k-points) to 62 s (90 atoms, 18 k-points) on 16 vCPUs (AMD EPYC), summing to 24 min.", "r²SCAN single point, 2 runs (54 atoms, 6 k-points): 19 to 20 s each on 4 vCPUs (AMD EPYC).", "r²SCAN DFPT permittivity and Born charges with their ground state (18 atoms, 75 k-points, further k-points of its own for the field's response): 22 s on 16 vCPUs (AMD EPYC).", "phono3py and FourPhonon, phonon Boltzmann transport with three-phonon scattering and randomly sampled four-phonon processes, after a fit of force constants to given forces (18 atoms, 378 three-phonon q-points): 3.9 min on 16 vCPUs (AMD EPYC).", "Together these used 7.5 vCPU-hours."]}}